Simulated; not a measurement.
{"series": "Dopants on 12.5% of the Mo sites of 2H-MoTe₂ (1.6×10²¹ cm⁻³)", "what_changes": "the dopant", "about": "These values are gathered from the members' own records, and the series may have further members that aren't given here. A pair of members is compared in the methods that have both. The methods disagree on it if two put it in opposite orders, each by more than any stated margin, and it's otherwise too close to tell if one is within that margin. Signs are counted likewise. A percentage is null where the mean size is within the margin. Agreement between methods doesn't show that they're right.", "quantities": [{"quantity": "free electrons for each dopant, with holes negative", "methods_and_checks": ["Plane-wave PAW calculations in VASP 6.6.1 (our patched build) of ordered supercells with the undoped lattice, on r²SCAN's structures (with rVV10 in a layered host), with no spin–orbit coupling. Our own script unfolds their bands onto the host's."], "members": [{"member": "V", "note": "In HSE06, r²SCAN, TASK and LAK it has a moment. In TASK and LAK its carriers are neither clearly free nor clearly bound. In HSE06, TASK and LAK a band edge isn't well defined. In r²SCAN it mixes so much with the band that its mass is rough.", "HSE06": 0.0, "r²SCAN": -1.0}, {"member": "Nb", "note": "In HSE06, TASK and LAK it mixes so much with the band that its mass is rough.", "HSE06": -1.0, "r²SCAN": -1.0, "TASK": -1.0, "LAK": -1.0}, {"member": "Ta", "note": "In HSE06, TASK and LAK it mixes so much with the band that its mass is rough.", "HSE06": -1.0, "r²SCAN": -1.0, "TASK": -1.0, "LAK": -1.0}, {"member": "Re", "note": "It lowers its site's symmetry to the point group mm2. Another site or form lies close, and the other methods might prefer it. In HSE06, r²SCAN, TASK and LAK it has a moment. In HSE06, r²SCAN and TASK a band edge isn't well defined. In LAK other states lie between the host's edges, so the cell's own gap is narrower.", "HSE06": 0.0, "r²SCAN": 0.0, "TASK": 0.0, "LAK": 0.0}], "agreement": {"margin": 0.15, "all methods": {"on_each_member's_sign": {"agree": 2, "disagree": 0, "too_close_to_tell": 2}, "on_each_pair's_order": {"agree": 2, "disagree": 0, "too_close_to_tell": 4}}, "r²SCAN against HSE06": {"on_each_member's_sign": {"agree": 2, "disagree": 0, "too_close_to_tell": 2}, "on_each_pair's_order": {"agree": 2, "disagree": 0, "too_close_to_tell": 4}, "mean_difference": -0.25, "mean_absolute_difference_as_percent_of_the_mean_size": 50.0, "mean_absolute_difference_in_changes_between_members_as_percent_of_their_mean_size": 75.0}, "TASK against HSE06": {"on_each_member's_sign": {"agree": 2, "disagree": 0, "too_close_to_tell": 1}, "on_each_pair's_order": {"agree": 2, "disagree": 0, "too_close_to_tell": 1}, "mean_difference": 0.0, "mean_absolute_difference_as_percent_of_the_mean_size": 0.0, "mean_absolute_difference_in_changes_between_members_as_percent_of_their_mean_size": 0.0}, "LAK against HSE06": {"on_each_member's_sign": {"agree": 2, "disagree": 0, "too_close_to_tell": 1}, "on_each_pair's_order": {"agree": 2, "disagree": 0, "too_close_to_tell": 1}, "mean_difference": 0.0, "mean_absolute_difference_as_percent_of_the_mean_size": 0.0, "mean_absolute_difference_in_changes_between_members_as_percent_of_their_mean_size": 0.0}}}, {"quantity": "the gap between the cell's own filled and empty bands, at the undoped lattice, in eV", "methods_and_checks": ["Plane-wave PAW calculations in VASP 6.6.1 (our patched build) of ordered supercells with the undoped lattice, on r²SCAN's structures (with rVV10 in a layered host), with no spin–orbit coupling. Our own script unfolds their bands onto the host's. It's over the k-points that were run, and counts the dopant's own bands. It's negative where they overlap, and isn't given where the carriers are clearly free or a band is partly filled."], "members": [{"member": "V", "note": "In HSE06, r²SCAN, TASK and LAK it has a moment. In TASK and LAK its carriers are neither clearly free nor clearly bound. In HSE06, TASK and LAK a band edge isn't well defined. In r²SCAN it mixes so much with the band that its mass is rough.", "HSE06": 0.321, "TASK": 0.115, "LAK": 0.033}, {"member": "Nb", "note": "In HSE06, TASK and LAK it mixes so much with the band that its mass is rough."}, {"member": "Ta", "note": "In HSE06, TASK and LAK it mixes so much with the band that its mass is rough."}, {"member": "Re", "note": "It lowers its site's symmetry to the point group mm2. Another site or form lies close, and the other methods might prefer it. In HSE06, r²SCAN, TASK and LAK it has a moment. In HSE06, r²SCAN and TASK a band edge isn't well defined. In LAK other states lie between the host's edges, so the cell's own gap is narrower.", "HSE06": 0.568, "r²SCAN": 0.088, "TASK": 0.179, "LAK": 0.346}], "agreement": {"margin": 0.01, "all methods": {"on_each_member's_sign": {"agree": 2, "disagree": 0}, "on_each_pair's_order": {"agree": 1, "disagree": 0}}, "TASK against HSE06": {"on_each_member's_sign": {"agree": 2, "disagree": 0}, "on_each_pair's_order": {"agree": 1, "disagree": 0}, "mean_difference": -0.297, "mean_absolute_difference_as_percent_of_the_mean_size": 66.9, "mean_absolute_difference_in_changes_between_members_as_percent_of_their_mean_size": 74.1}, "LAK against HSE06": {"on_each_member's_sign": {"agree": 2, "disagree": 0}, "on_each_pair's_order": {"agree": 1, "disagree": 0}, "mean_difference": -0.255, "mean_absolute_difference_as_percent_of_the_mean_size": 57.4, "mean_absolute_difference_in_changes_between_members_as_percent_of_their_mean_size": 26.7}}}, {"quantity": "the change in the gap between the host's band edges, at the undoped lattice, in eV", "methods_and_checks": ["Plane-wave PAW calculations in VASP 6.6.1 (our patched build) of ordered supercells with the undoped lattice, on r²SCAN's structures (with rVV10 in a layered host), with no spin–orbit coupling. Our own script unfolds their bands onto the host's. None of these functionals has the carriers' dynamical screening, which narrows a real doped crystal's gap, and only the hybrid has part of their exchange. The gap's narrowing by carriers missed our check: for Si in β-Ga₂O₃ and Zn in GaAs, HSE06 gave only about 12% of that inferred from measurements, and the meta-GGAs about 5%. For 11 isovalent dopants in tetrahedral hosts and In₂O₃, HSE06's change of gap, with the lattice free, always had the measured sign, and a median error of 0.02 eV, or 18% (15 to 34% in the meta-GGAs). It missed our check on the differences between one host's dopants. The array's shape matters. For 147 dopants in two shapes of cell, scaled to one concentration, r²SCAN's change of gap differed by a median of 0.012 eV (28% of it), and for one in ten by over 0.04 eV, or more than its own size. The edges are the host's own, at Γ and at 0.58 of the way from Γ to K, and each is the mean of any states that the dopant splits, at one k-point of the cell. Its own states, a split-off one or another valley may lie further into the gap."], "members": [{"member": "V", "note": "In HSE06, r²SCAN, TASK and LAK it has a moment. In TASK and LAK its carriers are neither clearly free nor clearly bound. In HSE06, TASK and LAK a band edge isn't well defined. In r²SCAN it mixes so much with the band that its mass is rough.", "r²SCAN": -0.097}, {"member": "Nb", "note": "In HSE06, TASK and LAK it mixes so much with the band that its mass is rough.", "HSE06": -0.09, "r²SCAN": -0.058, "TASK": -0.072, "LAK": -0.061}, {"member": "Ta", "note": "In HSE06, TASK and LAK it mixes so much with the band that its mass is rough.", "HSE06": -0.092, "r²SCAN": -0.049, "TASK": -0.067, "LAK": -0.052}, {"member": "Re", "note": "It lowers its site's symmetry to the point group mm2. Another site or form lies close, and the other methods might prefer it. In HSE06, r²SCAN, TASK and LAK it has a moment. In HSE06, r²SCAN and TASK a band edge isn't well defined. In LAK other states lie between the host's edges, so the cell's own gap is narrower.", "LAK": -0.02}], "agreement": {"margin": 0.01, "all methods": {"on_each_member's_sign": {"agree": 2, "disagree": 0}, "on_each_pair's_order": {"agree": 0, "disagree": 0, "too_close_to_tell": 1}}, "LAK against r²SCAN": {"on_each_member's_sign": {"agree": 2, "disagree": 0}, "on_each_pair's_order": {"agree": 0, "disagree": 0, "too_close_to_tell": 1}, "mean_difference": -0.003, "mean_absolute_difference_as_percent_of_the_mean_size": 5.6, "mean_absolute_difference_in_changes_between_members_as_percent_of_their_mean_size": null}, "HSE06 against r²SCAN": {"on_each_member's_sign": {"agree": 2, "disagree": 0}, "on_each_pair's_order": {"agree": 0, "disagree": 0, "too_close_to_tell": 1}, "mean_difference": -0.0375, "mean_absolute_difference_as_percent_of_the_mean_size": 70.1, "mean_absolute_difference_in_changes_between_members_as_percent_of_their_mean_size": null}, "TASK against r²SCAN": {"on_each_member's_sign": {"agree": 2, "disagree": 0}, "on_each_pair's_order": {"agree": 0, "disagree": 0, "too_close_to_tell": 1}, "mean_difference": -0.016, "mean_absolute_difference_as_percent_of_the_mean_size": 29.9, "mean_absolute_difference_in_changes_between_members_as_percent_of_their_mean_size": null}}}, {"quantity": "the change in the gap once the lattice is free, in eV", "methods_and_checks": ["Plane-wave PAW calculations in VASP 6.6.1 (our patched build) of ordered supercells with the undoped lattice, on r²SCAN's structures (with rVV10 in a layered host), with no spin–orbit coupling. Our own script unfolds their bands onto the host's. None of these functionals has the carriers' dynamical screening, which narrows a real doped crystal's gap, and only the hybrid has part of their exchange. The gap's narrowing by carriers missed our check: for Si in β-Ga₂O₃ and Zn in GaAs, HSE06 gave only about 12% of that inferred from measurements, and the meta-GGAs about 5%. For 11 isovalent dopants in tetrahedral hosts and In₂O₃, HSE06's change of gap, with the lattice free, always had the measured sign, and a median error of 0.02 eV, or 18% (15 to 34% in the meta-GGAs). It missed our check on the differences between one host's dopants. The array's shape matters. For 147 dopants in two shapes of cell, scaled to one concentration, r²SCAN's change of gap differed by a median of 0.012 eV (28% of it), and for one in ten by over 0.04 eV, or more than its own size. The edges are the host's own, at Γ and at 0.58 of the way from Γ to K, and each is the mean of any states that the dopant splits, at one k-point of the cell. Its own states, a split-off one or another valley may lie further into the gap. To that is added the undoped host's change of gap, in r²SCAN+rVV10, under the strain that would free the doped cell."], "members": [{"member": "V", "note": "In HSE06, r²SCAN, TASK and LAK it has a moment. In TASK and LAK its carriers are neither clearly free nor clearly bound. In HSE06, TASK and LAK a band edge isn't well defined. In r²SCAN it mixes so much with the band that its mass is rough.", "r²SCAN": -0.136}, {"member": "Nb", "note": "In HSE06, TASK and LAK it mixes so much with the band that its mass is rough.", "HSE06": -0.161, "r²SCAN": -0.129, "TASK": -0.143, "LAK": -0.132}, {"member": "Ta", "note": "In HSE06, TASK and LAK it mixes so much with the band that its mass is rough.", "HSE06": -0.163, "r²SCAN": -0.119, "TASK": -0.137, "LAK": -0.122}, {"member": "Re", "note": "It lowers its site's symmetry to the point group mm2. Another site or form lies close, and the other methods might prefer it. In HSE06, r²SCAN, TASK and LAK it has a moment. In HSE06, r²SCAN and TASK a band edge isn't well defined. In LAK other states lie between the host's edges, so the cell's own gap is narrower.", "LAK": -0.035}], "agreement": {"margin": 0.01, "all methods": {"on_each_member's_sign": {"agree": 2, "disagree": 0}, "on_each_pair's_order": {"agree": 0, "disagree": 0, "too_close_to_tell": 1}}, "LAK against r²SCAN": {"on_each_member's_sign": {"agree": 2, "disagree": 0}, "on_each_pair's_order": {"agree": 0, "disagree": 0, "too_close_to_tell": 1}, "mean_difference": -0.003, "mean_absolute_difference_as_percent_of_the_mean_size": 2.4, "mean_absolute_difference_in_changes_between_members_as_percent_of_their_mean_size": 0.0}, "HSE06 against r²SCAN": {"on_each_member's_sign": {"agree": 2, "disagree": 0}, "on_each_pair's_order": {"agree": 0, "disagree": 0, "too_close_to_tell": 1}, "mean_difference": -0.038, "mean_absolute_difference_as_percent_of_the_mean_size": 30.6, "mean_absolute_difference_in_changes_between_members_as_percent_of_their_mean_size": 120.0}, "TASK against r²SCAN": {"on_each_member's_sign": {"agree": 2, "disagree": 0}, "on_each_pair's_order": {"agree": 0, "disagree": 0, "too_close_to_tell": 1}, "mean_difference": -0.016, "mean_absolute_difference_as_percent_of_the_mean_size": 12.9, "mean_absolute_difference_in_changes_between_members_as_percent_of_their_mean_size": 40.0}}}, {"quantity": "the holes' optical mass, in free electron masses", "methods_and_checks": ["Plane-wave PAW calculations in VASP 6.6.1 (our patched build) of ordered supercells with the undoped lattice, on r²SCAN's structures (with rVV10 in a layered host), with no spin–orbit coupling. Our own script unfolds their bands onto the host's. The masses missed our check against measured plasma energies: for 10 pairs of host and dopant, HSE06's median error was 32%, and the meta-GGAs' 19 to 34%. In HSE06, Mo in In₂O₃ got no mass, and counts as a miss. P in Ge was within 1%, Sn in In₂O₃ about 10% too light, C in GaAs 45% too heavy, and Nb in SrTiO₃ 65% too light. Two labs' masses for Al in ZnO themselves differ by a factor of 1.8. Between two shapes of cell, for 120 donors and acceptors in r²SCAN, the dopant's effect on the Fermi level differed by a median of 0.006 eV (2% of its depth), and for one in ten by over 0.04 eV (9%). Its effect on the mass differed by under 4% of the mass for nine in ten."], "members": [{"member": "V", "note": "In HSE06, r²SCAN, TASK and LAK it has a moment. In TASK and LAK its carriers are neither clearly free nor clearly bound. In HSE06, TASK and LAK a band edge isn't well defined. In r²SCAN it mixes so much with the band that its mass is rough.", "r²SCAN": 1.62}, {"member": "Nb", "note": "In HSE06, TASK and LAK it mixes so much with the band that its mass is rough.", "HSE06": 1.27, "r²SCAN": 1.56, "TASK": 1.45, "LAK": 1.57}, {"member": "Ta", "note": "In HSE06, TASK and LAK it mixes so much with the band that its mass is rough.", "HSE06": 1.21, "r²SCAN": 1.5, "TASK": 1.4, "LAK": 1.48}], "agreement": {"margin": 0.1, "all methods": {"on_each_member's_sign": {"agree": 2, "disagree": 0}, "on_each_pair's_order": {"agree": 0, "disagree": 0, "too_close_to_tell": 1}}, "HSE06 against r²SCAN": {"on_each_member's_sign": {"agree": 2, "disagree": 0}, "on_each_pair's_order": {"agree": 0, "disagree": 0, "too_close_to_tell": 1}, "mean_difference": -0.29, "mean_absolute_difference_as_percent_of_the_mean_size": 19.0, "mean_absolute_difference_in_changes_between_members_as_percent_of_their_mean_size": null}, "TASK against r²SCAN": {"on_each_member's_sign": {"agree": 2, "disagree": 0}, "on_each_pair's_order": {"agree": 0, "disagree": 0, "too_close_to_tell": 1}, "mean_difference": -0.105, "mean_absolute_difference_as_percent_of_the_mean_size": 6.9, "mean_absolute_difference_in_changes_between_members_as_percent_of_their_mean_size": null}, "LAK against r²SCAN": {"on_each_member's_sign": {"agree": 2, "disagree": 0}, "on_each_pair's_order": {"agree": 0, "disagree": 0, "too_close_to_tell": 1}, "mean_difference": -0.005, "mean_absolute_difference_as_percent_of_the_mean_size": 1.0, "mean_absolute_difference_in_changes_between_members_as_percent_of_their_mean_size": null}}}, {"quantity": "the holes' optical mass over that of the undoped host's rigid bands with as many, less one, in %", "methods_and_checks": ["Plane-wave PAW calculations in VASP 6.6.1 (our patched build) of ordered supercells with the undoped lattice, on r²SCAN's structures (with rVV10 in a layered host), with no spin–orbit coupling. Our own script unfolds their bands onto the host's. Between two shapes of cell, for 120 donors and acceptors in r²SCAN, the dopant's effect on the Fermi level differed by a median of 0.006 eV (2% of its depth), and for one in ten by over 0.04 eV (9%). Its effect on the mass differed by under 4% of the mass for nine in ten."], "members": [{"member": "V", "note": "In HSE06, r²SCAN, TASK and LAK it has a moment. In TASK and LAK its carriers are neither clearly free nor clearly bound. In HSE06, TASK and LAK a band edge isn't well defined. In r²SCAN it mixes so much with the band that its mass is rough.", "r²SCAN": 15.0}, {"member": "Nb", "note": "In HSE06, TASK and LAK it mixes so much with the band that its mass is rough.", "HSE06": -1.0, "r²SCAN": 11.0, "TASK": 16.0, "LAK": 14.0}, {"member": "Ta", "note": "In HSE06, TASK and LAK it mixes so much with the band that its mass is rough.", "HSE06": -6.0, "r²SCAN": 6.0, "TASK": 11.0, "LAK": 8.0}], "agreement": {"margin": 8.0, "all methods": {"on_each_member's_sign": {"agree": 0, "disagree": 0, "too_close_to_tell": 2}, "on_each_pair's_order": {"agree": 0, "disagree": 0, "too_close_to_tell": 1}}, "HSE06 against r²SCAN": {"on_each_member's_sign": {"agree": 0, "disagree": 0, "too_close_to_tell": 2}, "on_each_pair's_order": {"agree": 0, "disagree": 0, "too_close_to_tell": 1}, "mean_difference": -12.0, "mean_absolute_difference_as_percent_of_the_mean_size": 141.2, "mean_absolute_difference_in_changes_between_members_as_percent_of_their_mean_size": null}, "TASK against r²SCAN": {"on_each_member's_sign": {"agree": 1, "disagree": 0, "too_close_to_tell": 1}, "on_each_pair's_order": {"agree": 0, "disagree": 0, "too_close_to_tell": 1}, "mean_difference": 5.0, "mean_absolute_difference_as_percent_of_the_mean_size": 58.8, "mean_absolute_difference_in_changes_between_members_as_percent_of_their_mean_size": null}, "LAK against r²SCAN": {"on_each_member's_sign": {"agree": 1, "disagree": 0, "too_close_to_tell": 1}, "on_each_pair's_order": {"agree": 0, "disagree": 0, "too_close_to_tell": 1}, "mean_difference": 2.5, "mean_absolute_difference_as_percent_of_the_mean_size": 29.4, "mean_absolute_difference_in_changes_between_members_as_percent_of_their_mean_size": null}}}, {"quantity": "the lattice's mean linear strain over the dopants' density, in Å³", "methods_and_checks": [{"for": ["V", "Nb", "Ta"], "about": "r²SCAN+rVV10 in VASP 6.6.1 (our patched build): the stress of an ordered supercell, relaxed at the undoped lattice, over the host's stiffness. Against measured lattices, for 17 dopants in Si, Ge, diamond, GaAs, GaSb and two oxides, the median error in the strain over the dopants' density was 0.25 Å³, or 9%, with every sign right, which passed our check. In those oxides, Nb's in SrTiO₃ was 1% too large, and Sn's in In₂O₃ 37% too small. It has no layered host. "}, {"for": ["Re"], "about": "r²SCAN+rVV10 in VASP 6.6.1 (our patched build): the stress of an ordered supercell, relaxed at the undoped lattice, over the host's stiffness. Against measured lattices, for 17 dopants in Si, Ge, diamond, GaAs, GaSb and two oxides, the median error in the strain over the dopants' density was 0.25 Å³, or 9%, with every sign right, which passed our check. In those oxides, Nb's in SrTiO₃ was 1% too large, and Sn's in In₂O₃ 37% too small. It has no layered host."}], "members": [{"member": "V", "note": "In HSE06, r²SCAN, TASK and LAK it has a moment. In TASK and LAK its carriers are neither clearly free nor clearly bound. In HSE06, TASK and LAK a band edge isn't well defined. In r²SCAN it mixes so much with the band that its mass is rough.", "r²SCAN+rVV10": -0.35}, {"member": "Nb", "note": "In HSE06, TASK and LAK it mixes so much with the band that its mass is rough.", "r²SCAN+rVV10": 0.61}, {"member": "Ta", "note": "In HSE06, TASK and LAK it mixes so much with the band that its mass is rough.", "r²SCAN+rVV10": 0.68}, {"member": "Re", "note": "It lowers its site's symmetry to the point group mm2. Another site or form lies close, and the other methods might prefer it. In HSE06, r²SCAN, TASK and LAK it has a moment. In HSE06, r²SCAN and TASK a band edge isn't well defined. In LAK other states lie between the host's edges, so the cell's own gap is narrower.", "r²SCAN+rVV10": 0.06}]}, {"quantity": "the strain across c over the dopants' density, in Å³", "methods_and_checks": [{"for": ["V", "Nb", "Ta"], "about": "r²SCAN+rVV10 in VASP 6.6.1 (our patched build): the stress of an ordered supercell, relaxed at the undoped lattice, over the host's stiffness. Against measured lattices, for 17 dopants in Si, Ge, diamond, GaAs, GaSb and two oxides, the median error in the strain over the dopants' density was 0.25 Å³, or 9%, with every sign right, which passed our check. In those oxides, Nb's in SrTiO₃ was 1% too large, and Sn's in In₂O₃ 37% too small. It has no layered host. "}, {"for": ["Re"], "about": "r²SCAN+rVV10 in VASP 6.6.1 (our patched build): the stress of an ordered supercell, relaxed at the undoped lattice, over the host's stiffness. Against measured lattices, for 17 dopants in Si, Ge, diamond, GaAs, GaSb and two oxides, the median error in the strain over the dopants' density was 0.25 Å³, or 9%, with every sign right, which passed our check. In those oxides, Nb's in SrTiO₃ was 1% too large, and Sn's in In₂O₃ 37% too small. It has no layered host."}], "members": [{"member": "V", "note": "In HSE06, r²SCAN, TASK and LAK it has a moment. In TASK and LAK its carriers are neither clearly free nor clearly bound. In HSE06, TASK and LAK a band edge isn't well defined. In r²SCAN it mixes so much with the band that its mass is rough.", "r²SCAN+rVV10": 1.41}, {"member": "Nb", "note": "In HSE06, TASK and LAK it mixes so much with the band that its mass is rough.", "r²SCAN+rVV10": 4.08}, {"member": "Ta", "note": "In HSE06, TASK and LAK it mixes so much with the band that its mass is rough.", "r²SCAN+rVV10": 4.12}, {"member": "Re", "note": "It lowers its site's symmetry to the point group mm2. Another site or form lies close, and the other methods might prefer it. In HSE06, r²SCAN, TASK and LAK it has a moment. In HSE06, r²SCAN and TASK a band edge isn't well defined. In LAK other states lie between the host's edges, so the cell's own gap is narrower.", "r²SCAN+rVV10": 0.79}]}, {"quantity": "the strain along c over the dopants' density, in Å³", "methods_and_checks": [{"for": ["V", "Nb", "Ta"], "about": "r²SCAN+rVV10 in VASP 6.6.1 (our patched build): the stress of an ordered supercell, relaxed at the undoped lattice, over the host's stiffness. Against measured lattices, for 17 dopants in Si, Ge, diamond, GaAs, GaSb and two oxides, the median error in the strain over the dopants' density was 0.25 Å³, or 9%, with every sign right, which passed our check. In those oxides, Nb's in SrTiO₃ was 1% too large, and Sn's in In₂O₃ 37% too small. It has no layered host. "}, {"for": ["Re"], "about": "r²SCAN+rVV10 in VASP 6.6.1 (our patched build): the stress of an ordered supercell, relaxed at the undoped lattice, over the host's stiffness. Against measured lattices, for 17 dopants in Si, Ge, diamond, GaAs, GaSb and two oxides, the median error in the strain over the dopants' density was 0.25 Å³, or 9%, with every sign right, which passed our check. In those oxides, Nb's in SrTiO₃ was 1% too large, and Sn's in In₂O₃ 37% too small. It has no layered host."}], "members": [{"member": "V", "note": "In HSE06, r²SCAN, TASK and LAK it has a moment. In TASK and LAK its carriers are neither clearly free nor clearly bound. In HSE06, TASK and LAK a band edge isn't well defined. In r²SCAN it mixes so much with the band that its mass is rough.", "r²SCAN+rVV10": -3.87}, {"member": "Nb", "note": "In HSE06, TASK and LAK it mixes so much with the band that its mass is rough.", "r²SCAN+rVV10": -6.33}, {"member": "Ta", "note": "In HSE06, TASK and LAK it mixes so much with the band that its mass is rough.", "r²SCAN+rVV10": -6.19}, {"member": "Re", "note": "It lowers its site's symmetry to the point group mm2. Another site or form lies close, and the other methods might prefer it. In HSE06, r²SCAN, TASK and LAK it has a moment. In HSE06, r²SCAN and TASK a band edge isn't well defined. In LAK other states lie between the host's edges, so the cell's own gap is narrower.", "r²SCAN+rVV10": -1.41}]}]}